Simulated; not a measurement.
{"formula": "TlZr2TaO8", "space_group": "Cmmm", "property": "effective masses", "method": {"name": "r²SCAN without spin–orbit coupling or phonons, as the bare bands' conductivity masses, averaged over each edge's carriers at 300 K", "program": "The DFT code and BoltzTraP2 26.3.1", "known_error": "In our tests against HSE06 with spin–orbit coupling, r²SCAN's mean masses were 8% off for the electrons of 12 semiconductors and 13% off for the holes of nine, which were mostly too light."}, "notes": ["A carrier's mass is the harmonic mean over directions.", "The distance to the next band is the least at one k-point, among the states within 0.1 eV of the edge.", "Spin–orbit coupling on its heavy atoms can change the masses markedly.", "The remaining notes are on the crystal's structure and ground state.", "The gap in r²SCAN is typically 20 to 30% too narrow, by our tests."], "structure": {"cell": {"a": 6.806, "b": 6.888, "c": 6.612}, "sites": [["Tl", "2a", 0, 0, 0], ["Zr", "4l", 0, 0.5, 0.2528], ["Ta", "2d", 0, 0, 0.5], ["O", "4g", 0.3142, 0, 0], ["O", "4h", 0.2965, 0, 0.5], ["O", "8n", 0, 0.1981, 0.2823]], "relaxed_in": "r²SCAN", "starting_structure": "a calculated one from the Alexandria database"}, "values": {"electron_mass_mₑ": 0.46, "electron_masses_by_direction_mₑ": {"along a": 0.32, "along c": 0.34, "along b": 1.8}, "electron_density_of_states_mass_mₑ": 0.56, "effective_density_of_conduction_states_at_300_K_per_cm3": 1e+19, "conduction_bottom_at": "Γ", "distance_to_the_next_conduction_band_eV": 1.98, "hole_mass_mₑ": 2.3, "hole_masses_by_direction_mₑ": {"along b": 1.9, "along a": 2.2, "along c": 2.8}, "hole_density_of_states_mass_mₑ": 2.2, "effective_density_of_valence_states_at_300_K_per_cm3": 8.1e+19, "valence_top_at": "Γ", "distance_to_the_next_valence_band_eV": 0.29}, "ground_state": {"method": "r²SCAN", "program": "dft", "energy_above_hull_meV_per_atom": 59, "magnetic_order": "none"}, "run_times": {"this_property": ["r²SCAN single point with band energies, 2 runs (12 atoms, 72 k-points): 12 s (bands at 75 k-points) and 16 s (bands at 90 k-points) on 4 vCPUs (Intel Xeon).", "r²SCAN single point with band energies, 4 runs (12 atoms, 72 k-points): from 8 s (bands at 276 k-points) to 9 s (bands at 320 k-points) on 16 vCPUs (Intel Xeon), summing to 34 s.", "BoltzTraP2, band interpolation and Boltzmann transport (12 atoms, 3 bands, 676 irreducible k-points): 32 s on 4 vCPUs (Intel Xeon).", "Together these used 13 vCPU-minutes."]}}